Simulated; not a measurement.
{"formula": "TaP4S6Cl5", "space_group": "P-1", "property": "electric field gradients and quadrupole couplings", "method": {"name": "r²SCAN+rVV10", "program": "dft", "known_error": "In our tests on 74 crystals, 83 quadrupole couplings of various elements lay typically 10% from the measured ones, and within 25% four times in five, though small ones can be far off."}, "notes": ["The gradients are for atoms at rest. Vzz is the tensor's principal value of largest size. A coupling is the size of eQVzz/h, for the isotope's tabulated quadrupole moment Q (Stone, IAEA, INDC(NDS)-0833, 2021). A site's number counts its element's sites in the structure's order.", "Spin–orbit coupling is left out, which can move the gradients at and beside Ta. In our tests it moved some heavy elements' by next to nothing, and Bi's in Bi₂Se₃ by over half.", "The remaining notes are on the crystal's structure and ground state.", "In a crystal of molecules, the gap in r²SCAN+rVV10 was typically 35 to 45% narrower than by G₀W₀ in our tests."], "structure": {"cell": {"a": 6.772, "b": 10.998, "c": 11.258, "alpha": 101.06, "beta": 95.65, "gamma": 103.7}, "sites": [["Ta", "2i", 0.0168, 0.2644, 0.1427], ["P", "2i", 0.2278, 0.1653, 0.5449], ["P", "2i", 0.4462, 0.8031, 0.5097], ["P", "2i", 0.4448, 0.8749, 0.2283], ["P", "2i", 0.4659, 0.5765, 0.2834], ["S", "2i", 0.2258, 0.3523, 0.641], ["S", "2i", 0.2489, 0.0604, 0.6823], ["S", "2i", 0.2944, 0.8868, 0.3842], ["S", "2i", 0.315, 0.6035, 0.4355], ["S", "2i", 0.391, 0.6721, 0.1503], ["S", "2i", 0.4189, 0.3916, 0.2072], ["Cl", "2i", 0.0127, 0.6935, 0.6477], ["Cl", "2i", 0.0593, 0.5432, 0.8651], ["Cl", "2i", 0.0827, 0.2402, 0.9421], ["Cl", "2i", 0.1713, 0.1014, 0.1711], ["Cl", "2i", 0.3127, 0.8625, 0.9095]], "relaxed_in": "r²SCAN+rVV10", "starting_structure": "a calculated one from the Materials Project"}, "values": {"sites": {"Ta": {"Vzz_1e21_V_per_m2": 22.0, "asymmetry": 0.16, "isotope": "181Ta", "quadrupole_coupling_size_MHz": 1686, "highest_NQR_line_MHz": 360}, "P1": {"Vzz_1e21_V_per_m2": -12.1, "asymmetry": 0.19}, "P2": {"Vzz_1e21_V_per_m2": -12.1, "asymmetry": 0.19}, "P3": {"Vzz_1e21_V_per_m2": -12.5, "asymmetry": 0.06}, "P4": {"Vzz_1e21_V_per_m2": -2.66, "asymmetry": 0.65}, "S1": {"Vzz_1e21_V_per_m2": -22.1, "asymmetry": 0.5, "isotope": "33S", "quadrupole_coupling_size_MHz": 37.0, "highest_NQR_line_MHz": 19.3}, "S2": {"Vzz_1e21_V_per_m2": -19.8, "asymmetry": 0.72, "isotope": "33S", "quadrupole_coupling_size_MHz": 33.2, "highest_NQR_line_MHz": 18.0}, "S3": {"Vzz_1e21_V_per_m2": -19.5, "asymmetry": 0.71, "isotope": "33S", "quadrupole_coupling_size_MHz": 32.7, "highest_NQR_line_MHz": 17.6}, "S4": {"Vzz_1e21_V_per_m2": -21.4, "asymmetry": 0.56, "isotope": "33S", "quadrupole_coupling_size_MHz": 35.9, "highest_NQR_line_MHz": 18.9}, "S5": {"Vzz_1e21_V_per_m2": -21.3, "asymmetry": 0.59, "isotope": "33S", "quadrupole_coupling_size_MHz": 35.7, "highest_NQR_line_MHz": 18.8}, "S6": {"Vzz_1e21_V_per_m2": 19.2, "asymmetry": 0.36, "isotope": "33S", "quadrupole_coupling_size_MHz": 32.2, "highest_NQR_line_MHz": 16.5}, "Cl1": {"Vzz_1e21_V_per_m2": 8.31, "asymmetry": 0.38, "Vzz_axis": "towards a neighbouring Ta", "isotope": "35Cl", "quadrupole_coupling_size_MHz": 16.4, "highest_NQR_line_MHz": 8.4}, "Cl2": {"Vzz_1e21_V_per_m2": 7.98, "asymmetry": 0.53, "Vzz_axis": "at 17° to its shortest bond (to Ta)", "isotope": "35Cl", "quadrupole_coupling_size_MHz": 15.8, "highest_NQR_line_MHz": 8.24}, "Cl3": {"Vzz_1e21_V_per_m2": 7.2, "asymmetry": 0.51, "Vzz_axis": "towards a neighbouring Ta", "isotope": "35Cl", "quadrupole_coupling_size_MHz": 14.2, "highest_NQR_line_MHz": 7.41}, "Cl4": {"Vzz_1e21_V_per_m2": 8.46, "asymmetry": 0.33, "Vzz_axis": "towards a neighbouring Ta", "isotope": "35Cl", "quadrupole_coupling_size_MHz": 16.7, "highest_NQR_line_MHz": 8.51}, "Cl5": {"Vzz_1e21_V_per_m2": 8.04, "asymmetry": 0.26, "Vzz_axis": "towards a neighbouring Ta", "isotope": "35Cl", "quadrupole_coupling_size_MHz": 15.9, "highest_NQR_line_MHz": 8.03}}}, "ground_state": {"method": "r²SCAN+rVV10", "program": "dft", "energy_above_hull_meV_per_atom": 3, "magnetic_order": "none"}, "notes_on_the_results": {"notes": ["By Löwdin's projections, Cl1's p orbital along the axis of Vzz holds 1.70 electrons, and the two across it 1.84 each on average; Cl4's p orbital along the axis of Vzz holds 1.69 electrons, and the two across it 1.83 each on average; Cl5's p orbital along the axis of Vzz holds 1.66 electrons, and the two across it 1.81 each on average. These counts move charge from anions to cations, so they compare only between sites with like neighbours, and to about 0.03 electron. In our tests an imbalance of under 0.2 electron followed the gradient poorly."]}, "run_times": {"this_property": ["r²SCAN+rVV10 single point with electric field gradients (32 atoms, 60 k-points): 33 s on 16 vCPUs (Intel Xeon).", "r²SCAN+rVV10 single point (32 atoms, 60 k-points): 32 s on 16 vCPUs (AMD EPYC).", "Together these used 17 vCPU-minutes."]}}